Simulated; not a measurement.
{"formula": "AlSbSe4", "space_group": "C2/m", "property": "relaxed structure and formation energy", "method": {"name": "r²SCAN+rVV10", "program": "dft", "known_error": "On layered crystals in our tests, it missed measured formation enthalpies by 0.08 eV per atom and volumes by 1.9% on average. Its competing phases and elements may have used any of our builds. Put on one zero, their energies agreed within 0.13 meV per atom in nine of ten, but about one magnetic run in fifty ended in another state."}, "notes": ["The values with spin–orbit coupling rest on a further run, with no atom moved. All the others leave it out.", "The hull is built from a list of measured and predicted phases of these elements, in the same method. Most of those were relaxed by a learned potential and then loosely by DFT, which in a few left the potential's cell as it was.", "The states at the Fermi level are averaged over about 0.1 eV.", "A label such as Se1 counts that element's sites, in the structure's order.", "The formation energy is relative to fcc Al, rhombohedral Sb and trigonal Se.", "Our list of phases has no other structure of this formula, so none was compared."], "structure": {"cell": {"a": 12.52, "b": 3.715, "c": 6.394, "beta": 98.63}, "sites": [["Al", "2a", 0, 0, 0], ["Sb", "2d", 0, 0.5, 0.5], ["Se", "4i", 0.1267, 0, 0.3561], ["Se", "4i", 0.3807, 0, 0.1222]], "relaxed_in": "r²SCAN+rVV10", "before_relaxation": {"source": "a calculated one from the Alexandria database", "space_group": "C2/m", "cell": {"a": 14.413, "b": 3.684, "c": 6.474, "beta": 96.67}, "sites": [["Al", "2a", 0, 0, 0], ["Sb", "2d", 0, 0.5, 0.5], ["Se", "4i", 0.112, 0, 0.3408], ["Se", "4i", 0.3937, 0, 0.129]]}}, "values": {"formation_energy_eV_per_atom": -0.469, "energy_above_hull_meV_per_atom": 67, "cohesive_energy_eV_per_atom": 3.36, "band_gap_eV": 0.0, "states_at_fermi_level_per_eV_per_atom": 0.3, "unenhanced_sommerfeld_coefficient_mJ_per_K2_per_mol_of_atoms": 0.7, "density_g_per_cm3": 5.25, "volume_Å3_per_atom": 24.51, "magnetic_order": "none", "formation_energy_with_spin_orbit_eV_per_atom": -0.467, "band_gap_with_spin_orbit_eV": 0.0, "states_at_fermi_level_with_spin_orbit_per_eV_per_atom": 0.31, "dimensions_of_bonding": 2, "is_polar": false, "nearest_neighbours_Å": {"Al–Se": 2.57, "Sb–Se": 2.64}, "neighbours": {"Al": "6 Se (2 at 2.57 and 4 at 2.58 Å) [AlSe₆ octahedron]", "Sb": "6 Se (2 at 2.64 and 4 at 2.69 Å) [SbSe₆ octahedron]", "Se1": "1 Al at 2.57 Å and 2 Sb at 2.69 Å", "Se2": "2 Al at 2.58 Å and 1 Sb at 2.64 Å"}, "shortest_distances_of_other_pairs_Å": {"Al–Sb": 3.7, "Al–Al": 3.72, "Sb–Sb": 3.72}, "lowest_mixture_of_other_formulas": [{"formula": "SbSe2", "space_group": "C2/m", "share_of_atoms": 0.5, "formation_energy_eV_per_atom": -0.242, "structure_is_by_analogy": true}, {"formula": "Al2Se3", "space_group": "Pnma", "share_of_atoms": 0.417, "formation_energy_eV_per_atom": -0.996, "structure_is_by_analogy": true}, {"formula": "Se", "share_of_atoms": 0.083}], "energy_above_that_mixture_meV_per_atom": 67}, "notes_on_the_results": {"notes": ["DFT reaches this structure both by itself and after a learned potential has taken the relaxation's first steps. No distortion of lower symmetry was looked for, except any that an order of spins or orbitals brings, so the crystal may be unstable against one.", "Through its 6 Se, Al shares edges with 2 Al and 4 Sb. Through its 6 Se, Sb shares edges with 4 Al and 2 Sb.", "The strongest bonds, judged by their lengths, form layers, and the shortest contact between those is Se–Se at 3.71 Å.", "The Al₂Se₃ in the mixture lies 5 meV per atom below a measured form, which is in space group Cc (COD 2310488).", "No moments survive from a start with parallel spins.", "It has no gap, as the valence and conduction bands overlap, by at least 0.47 eV.", "With spin–orbit coupling it has no gap, as the valence and conduction bands overlap by at least 0.40 eV. Without it there is none, as they overlap by at least 0.47 eV. The two overlaps come from different k-points, so a change in them needn't all be the coupling's."]}, "run_times": {"relaxation_and_ground_state": ["The learned potential PET-MAD, first guess at the structure, which DFT may not use (6 atoms): 16 s on 4 vCPUs (AMD EPYC).", "r²SCAN+rVV10 single point, 3 runs (6 atoms): from 9 s (72 k-points, spin-polarised) to 11 s (240 k-points, light settings) on 4 vCPUs (AMD EPYC), summing to 31 s.", "r²SCAN+rVV10 single point (6 atoms, 240 k-points, spin-polarised, light settings): 7 s on 16 vCPUs (AMD EPYC).", "r²SCAN+rVV10 relaxation, 4 runs (6 atoms): from 7 s (120 k-points, 4 steps) to 22 s (640 k-points, 8 steps) on 16 vCPUs (AMD EPYC), summing to 54 s.", "r²SCAN+rVV10 single point with band energies, 2 runs (6 atoms, 324 k-points): 11 s (bands at 414 k-points) and 17 s (bands at 1,452 k-points) on 16 vCPUs (AMD EPYC).", "r²SCAN+rVV10 single point with band energies, 2 runs (6 atoms, 324 k-points): 15 s (bands at 30 k-points) and 16 s (bands at 38 k-points) on 4 vCPUs (AMD EPYC).", "r²SCAN+rVV10 single point with density of states (6 atoms, 128 k-points, 1,024-point k-mesh for the density of states): 7 s on 16 vCPUs (AMD EPYC).", "r²SCAN+rVV10+SOC single point with density of states (6 atoms, 128 k-points, 1,024-point k-mesh for the density of states): 20 s on 16 vCPUs (AMD EPYC).", "r²SCAN+rVV10+SOC single point with band energies (6 atoms, 128 k-points, bands at 14 k-points): 8 s on 16 vCPUs (AMD EPYC).", "Together these used 38 vCPU-minutes."]}}